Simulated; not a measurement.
{"formula": "Ba3Ag2In3", "space_group": "C2/m", "property": "electric field gradients and quadrupole couplings", "method": {"name": "r²SCAN", "program": "dft", "known_error": "In our tests on 74 crystals, 83 quadrupole couplings of various elements lay typically 10% from the measured ones, and within 25% four times in five, though small ones can be far off."}, "notes": ["The gradients are for atoms at rest. Vzz is the tensor's principal value of largest size. A coupling is the size of eQVzz/h, for the isotope's tabulated quadrupole moment Q (Stone, IAEA, INDC(NDS)-0833, 2021). A site's number counts its element's sites in the structure's order.", "Spin–orbit coupling is left out, which can move the gradients at and beside In. In our tests it moved some heavy elements' by next to nothing, and Bi's in Bi₂Se₃ by over half."], "caution": "Some of these results are doubtful; see the notes after them.", "structure": {"cell": {"a": 19.343, "b": 4.723, "c": 6.052, "beta": 101.37}, "sites": [["Ba", "2a", 0, 0, 0], ["Ba", "4i", 0.1518, 0, 0.5699], ["Ag", "4i", 0.2252, 0, 0.0995], ["In", "2d", 0, 0.5, 0.5], ["In", "4i", 0.355, 0, 0.9224]], "relaxed_in": "r²SCAN", "starting_structure": "a calculated one from the Alexandria database"}, "values": {"sites": {"Ba1": {"Vzz_1e21_V_per_m2": 5.86, "asymmetry": 0.48, "isotope": "137Ba", "quadrupole_coupling_size_MHz": 33.5, "highest_NQR_line_MHz": 17.4}, "Ba2": {"Vzz_1e21_V_per_m2": 3.22, "asymmetry": 0.86, "isotope": "137Ba", "quadrupole_coupling_size_MHz": 18.3, "highest_NQR_line_MHz": 10.2}, "Ag": {"Vzz_1e21_V_per_m2": 14.6, "asymmetry": 0.31}, "In1": {"Vzz_1e21_V_per_m2": -6.33, "asymmetry": 0.21, "Vzz_axis": "along b", "isotope": "115In", "quadrupole_coupling_size_MHz": 118, "highest_NQR_line_MHz": 19.6}, "In2": {"Vzz_1e21_V_per_m2": 7.31, "asymmetry": 0.72, "Vzz_axis": "at 75° to its shortest bond (to Ag)", "isotope": "115In", "quadrupole_coupling_size_MHz": 136, "highest_NQR_line_MHz": 21.8}}}, "ground_state": {"method": "r²SCAN", "program": "dft", "energy_above_hull_meV_per_atom": 78, "magnetic_order": "none"}, "notes_on_the_results": {"notes": ["By Löwdin's projections, In1's p orbital along the axis of Vzz holds 0.72 electrons, and the two across it 0.61 each on average; In2's p orbital along the axis of Vzz holds 0.74 electrons, and the two across it 0.81 each on average. These counts move charge from anions to cations, so they compare only between sites with like neighbours, and to about 0.03 electron. In our tests an imbalance of under 0.2 electron followed the gradient poorly.", "At Ba1, Ba2 and Ag, a coarser mesh of k-points may change the gradient by up to a quarter, or by 0.04 × 10²¹ V/m² where it is small.", "Where the asymmetry is near 1, Vzz's sign and axis say little."]}, "run_times": {"this_property": ["r²SCAN single point with electric field gradients, 2 runs (8 atoms): 28 s (825 k-points) and 35 s (1,568 k-points) on 16 vCPUs (Intel Xeon).", "r²SCAN single point (8 atoms, 360 k-points): 14 s on 16 vCPUs (Intel Xeon).", "Together these used 21 vCPU-minutes."]}}